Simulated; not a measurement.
{"formula": "Bi4MnS7", "space_group": "C2/m", "property": "electric field gradients and quadrupole couplings", "method": {"name": "r²SCAN", "program": "dft", "known_error": "In our tests on 74 crystals, none a known magnet or with a U, 83 quadrupole couplings lay typically 10% from the measured ones, but small ones can be far off, and in four salts with nearly degenerate d orbitals Fe's Mössbauer splittings were mostly 1.6 to 3 times too large."}, "notes": ["The gradients are for atoms at rest. Vzz is the tensor's principal value of largest size. A coupling is the size of eQVzz/h, for the isotope's tabulated quadrupole moment Q (Stone, IAEA, INDC(NDS)-0833, 2021, and for Bi arXiv:2503.19488). A site's number counts its element's sites in the structure's order. The gradients are calculated with harder PAW data than usual, which can change the gradients at elements other than Bi by about a tenth.", "Spin–orbit coupling is left out, which can move the gradients at and beside Bi. In our tests it moved some heavy elements' by next to nothing, and Bi's in Bi₂Se₃ by over half.", "The gradients are those of the magnetic state, whose order, uneven filling of the orbitals or slight distortion can give a site a gradient or an asymmetry that the structure's symmetry forbids. Where it makes a site's atoms differ, the largest is given. An NQR line leaves out the hyperfine field of that order, which would split it.", "The remaining notes are on the crystal's structure and ground state.", "A non-collinear magnetic order, of which none was calculated, may be lower.", "The ground state's two gaps alone don't show whether spin–orbit coupling has inverted the bands.", "Without spin–orbit coupling, the gap in r²SCAN of a compound of Pb, Bi or Po can be far wider than the real one, as it is in PbTe and Bi₂Te₃.", "With spin–orbit coupling a gap in r²SCAN is usually too narrow, unless the bands are inverted, so it needn't be nearer the real one than the gap without.", "r²SCAN can choose the wrong magnetic order, or give one to a crystal that really has none."], "values": {"sites": {"Bi1": {"Vzz_1e21_V_per_m2": 4.47, "asymmetry": 0.12, "Vzz_axis": "at 29° to its shortest bond (to S)", "isotope": "209Bi", "quadrupole_coupling_size_MHz": 45.6, "highest_NQR_line_MHz": 7.59}, "Bi2": {"Vzz_1e21_V_per_m2": -29.6, "asymmetry": 0.16, "Vzz_axis": "at 17° to its shortest bond (to S)", "isotope": "209Bi", "quadrupole_coupling_size_MHz": 302, "highest_NQR_line_MHz": 50.2}, "Mn": {"Vzz_1e21_V_per_m2": -5.58, "asymmetry": 0.13, "isotope": "55Mn", "quadrupole_coupling_size_MHz": 44.6, "highest_NQR_line_MHz": 13.3}, "S1": {"Vzz_1e21_V_per_m2": -11.6, "asymmetry": 0.01, "isotope": "33S", "quadrupole_coupling_size_MHz": 19.5, "highest_NQR_line_MHz": 9.75}, "S2": {"Vzz_1e21_V_per_m2": -5.49, "asymmetry": 0.02, "isotope": "33S", "quadrupole_coupling_size_MHz": 9.22, "highest_NQR_line_MHz": 4.61}, "S3": {"Vzz_1e21_V_per_m2": 1.35, "asymmetry": 0.76, "isotope": "33S", "quadrupole_coupling_size_MHz": 2.27, "highest_NQR_line_MHz": 1.24}, "S4": {"Vzz_1e21_V_per_m2": 5.87, "asymmetry": 0.18, "isotope": "33S", "quadrupole_coupling_size_MHz": 9.86, "highest_NQR_line_MHz": 4.96}}}, "structure": {"cell": {"a": 12.922, "b": 3.978, "c": 11.991, "beta": 104.76}, "sites": [["Bi", "4i", 0.1204, 0, 0.4257], ["Bi", "4i", 0.3198, 0, 0.1595], ["Mn", "2a", 0, 0, 0], ["S", "2d", 0, 0.5, 0.5], ["S", "4i", 0.0317, 0, 0.8051], ["S", "4i", 0.2566, 0, 0.6403], ["S", "4i", 0.3516, 0, 0.9524]], "relaxed_in": "r²SCAN", "starting_structure": "a measured one from the Crystallography Open Database"}, "ground_state": {"method": "r²SCAN", "program": "dft", "energy_above_hull_meV_per_atom": 7, "magnetic_order": "antiferromagnetic"}, "notes_on_the_results": {"notes": ["By Löwdin's projections, Bi1's p orbital along the axis of Vzz holds 0.71 electrons, and the two across it 0.72 each on average; Bi2's p orbital along the axis of Vzz holds 0.78 electrons, and the two across it 0.70 each on average. These counts move charge from anions to cations, so they compare only between sites with like neighbours, and to about 0.03 electron. So small an imbalance says little about the gradient."]}, "run_times": {"this_property": ["r²SCAN single point with electric field gradients (24 atoms, 90 k-points, spin-polarised, 800 eV cutoff): 59 s on 16 vCPUs (AMD EPYC).", "r²SCAN single point (24 atoms, 90 k-points, spin-polarised): 33 s on 16 vCPUs (AMD EPYC).", "Together these used 25 vCPU-minutes."]}}